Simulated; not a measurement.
{"material": "amorphous Si₃₃Se₆₇", "nominal_atomic_percent": {"Se": 67.0, "Si": 33.0}, "how_its_cells_were_made": "A learned potential (a NEP) cooled 6 melts of about 100 atoms (starting temperature 1200 K) at 0.7 K/ps, under 0.3 GPa, and another, PET-MAD, annealed them. VASP, in r²SCAN+rVV10 without spin, then relaxed each glass's atoms and volume at 0 K. The melts were cooled under a load, which was chosen to bring six trial glasses near their measured densities. So fast a quench leaves more disorder than a real glass has, and the composition may really crystallise or unmix.", "cell": "Number 3 of 6. One cell's values scatter about the glass's.", "atoms_in_the_cell": {"Se": 67, "Si": 33}, "structure": {"method": "A learned potential's quench, last relaxed in r²SCAN+rVV10 by our DFT code.", "cubic_cell_side_angstrom": 14.627, "positions_angstrom": {"Se": [[1.28, 3.68, 10.37], [1.79, 9.86, 6.53], [3.34, 12.42, 3.73], [8.59, 8.91, 1.35], [4.41, 7.05, 7.3], [10.66, 10.5, 13.61], [6.44, 5.46, 4.94], [9.98, 10.46, 8.61], [5.27, 8.97, 9.91], [7.8, 1.35, 0.43], [4.05, 12.57, 7.32], [9.81, 12.3, 5.15], [7.4, 5.05, 12.62], [8.2, 7.16, 7.96], [10.5, 4.05, 7.08], [6.89, 10.09, 6.63], [4.06, 0.71, 9.17], [8.3, 1.58, 11.64], [4.44, 1.75, 11.29], [11.93, 10.28, 2.41], [4.29, 5.46, 11.76], [12.48, 12.84, 10.92], [0.88, 13.66, 6.01], [6.85, 10.7, 12.82], [14.31, 4.09, 7.05], [2.55, 0.04, 0.35], [6.76, 4.99, 1.06], [6.91, 12.59, 9.46], [13.11, 6.12, 10.35], [12.14, 1.15, 6.1], [13.14, 11.06, 5.61], [10.2, 13.3, 11.36], [7.52, 0.02, 4.11], [0.73, 6.96, 4.85], [5.14, 2.33, 3.09], [12.84, 14.04, 3.39], [7.49, 8.44, 12.48], [4.37, 10.16, 0.79], [0.14, 0.88, 12.15], [9.29, 12.78, 1.4], [13.2, 8.87, 7.96], [6.73, 11.03, 3.52], [13.77, 9.29, 11.7], [6.62, 4.06, 9.1], [0.3, 11.94, 13.57], [10.24, 8.59, 5.22], [3.05, 6.66, 1.74], [0.82, 11.64, 9.34], [1.97, 3.8, 3.94], [10.39, 3.75, 14.5], [10.84, 7.08, 13.24], [4.42, 8.92, 4.32], [1.03, 6.44, 13.1], [12.76, 4.28, 3.93], [1.85, 7.85, 9.63], [3.96, 12.11, 11.27], [10.13, 4.67, 10.62], [2.95, 4.06, 8.74], [8.95, 0.63, 8.11], [10.31, 8.85, 10.3], [11.97, 14.05, 14.39], [5.63, 13.58, 0.91], [11.85, 1.66, 9.81], [2.54, 3.32, 14.03], [8.87, 3.42, 3.33], [14.17, 2.07, 1.14], [1.08, 9.59, 2.44]], "Si": [[2.59, 6.0, 3.92], [1.35, 11.85, 2.72], [14.34, 12.57, 4.33], [9.67, 5.16, 12.81], [8.47, 3.45, 1.07], [12.41, 3.41, 5.99], [0.7, 9.49, 8.5], [13.55, 13.64, 12.82], [5.91, 11.01, 10.77], [0.91, 13.16, 0.78], [6.5, 0.69, 2.19], [1.82, 12.0, 7.31], [4.52, 6.73, 5.02], [10.05, 10.65, 1.16], [8.06, 3.73, 10.86], [1.06, 1.56, 14.14], [0.14, 4.77, 4.94], [11.18, 10.58, 4.53], [2.2, 4.69, 12.23], [10.81, 1.87, 7.78], [6.24, 8.35, 7.91], [4.66, 3.76, 10.26], [8.93, 9.13, 7.05], [12.51, 8.31, 10.05], [9.32, 8.67, 13.83], [3.26, 8.87, 2.35], [9.86, 0.67, 10.23], [5.01, 11.83, 2.24], [0.24, 7.35, 11.17], [8.32, 12.64, 3.44], [13.64, 14.47, 1.3], [6.68, 4.08, 3.15], [4.7, 13.2, 9.42]]}}, "density": {"method": "The volume that VASP's r²SCAN+rVV10 gave after the learned potential's quench.", "known_error": "It was about 4% under the measured density in 32 chalcogenide glasses and films.", "g_per_cm3": 3.3}, "thermal_conductivity": {"method": "Calculated by the harmonic theory of Allen and Feldman, in r²SCAN+rVV10 without spin, by our plane-wave PAW DFT code. That relaxed the cell's atoms again at its volume, to 0.003 eV/Å, and found its force constants by perturbation theory, at 300 eV and Γ. They were interpolated to 4×4×4 wavevectors, with the long-ranged forces of the Born charges. A mode's diffusivity sums its couplings to the others by the heat flux, and we gave that sum's delta function a Gaussian's standard deviation of 0.5 meV, which is four spacings of the lower half of the modes. The modes have Bose–Einstein statistics, and the structure is frozen at every temperature. Anharmonicity, the long free paths of sound waves, any electrons' heat and a film's interfaces are left out.", "known_error": "It usually reads low, and it failed its check on changes. For about 35 chalcogenide glasses and films at room temperature, it gave a median of about 0.75 of the measured value, and 0.6 to 1.15 for eight in ten. Most bulk selenides read about 0.7, as did Ge₂Sb₂Te₅, the best-measured film, while one laboratory's films and two Te-rich glasses mostly read high. It followed the changes among bulk Ge–Ga–Se glasses, but among like tellurides it did worse than assuming none. Other temperatures are unchecked, and many such glasses soften or crystallise below 600 K.", "at_300_k_w_per_m_k": 0.163, "along_x_y_and_z_at_300_k_w_per_m_k": [0.17, 0.167, 0.153], "by_temperature_w_per_m_k": {"100 K": 0.127, "150 K": 0.143, "200 K": 0.153, "250 K": 0.159, "300 K": 0.163, "400 K": 0.168, "500 K": 0.17, "600 K": 0.172}}, "dielectric_response": {"method": "Perturbation theory in r²SCAN+rVV10 by our DFT code, on one shifted k-point, with the ions' part from the harmonic modes at Γ. One soft mode can dominate that part in a cell.", "known_error": "These weren't checked against measurements, and defect levels in a quenched cell's gap can inflate them. In 99 chalcogenide cells the electronic constant was a median 6% above that of a method in VASP, and the static one 9%.", "electronic_dielectric_constant": 4.73, "static_dielectric_constant": 5.99, "mean_born_charges_e": {"Se": -1.06, "Si": 2.15}}, "run_times": ["r²SCAN+rVV10 relaxation, perturbation theory with a field and Allen–Feldman sums in our DFT code (100 atoms): 1,646 s on 16 vCPUs (AMD EPYC)."]}